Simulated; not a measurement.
{"material": "amorphous SiO₂/largely crystalline HfO₂ with an oxide layer of 75% Rb and 25% U", "family": "dipole layers between amorphous silica and largely crystalline hafnia", "design": {"dopant": "Rb", "codopant": "U", "share": 25}, "added_cations_1e14_per_cm2": {"Rb": 5.44, "U": 1.81}, "method": "Learned potentials made this structure. NEP89 quenched the two films, and PET-MAD relaxed them, and then, with every mass set to 25 u, melted the middle of the stack at 5000 K, held it at 3200 K for 4.5 ps, cooled it to 1400 K in 9 ps and then to 100 K, and relaxed it. r²SCAN at 500 eV (PAW, Γ point, dipole correction) then relaxed it for up to 12 steps, towards 0.12 eV/Å. Atoms tagged 0 stayed where the potentials put them, and those tagged 2 moved as one body. The undoped stacks' and crystalline oxides' values were calculated beforehand in the DFT code, with the same PAW files. A threshold shift is the vacuum step of a blank, which is the same stack with a layer of HfO₂, less this stack's.", "check_against_measurements": "This method missed its check: for six elements, differences between mean shifts were 0.32 V off, where 0.25 was allowed and predicting no change gives 0.44. That supports a large change's direction, and not its size. The other quantities are unchecked. No measured shift was compared for Rb. No measured shift was compared for U.", "limits": "There is no silicon channel, gate metal or fixed charge, and the layer was put at the interface by hand. The potentials have no explicit long-range electrostatics. PET-MAD's energies favour large dipoles more than r²SCAN's do, so it probably exaggerates differences between layers. The slab's free faces can set its gap. The melt's height is fixed by an assumed volume for each oxide, which the added thickness mostly repeats.", "note": "This is one small glass. Its step scatters from glass to glass by 0.6 to 1.2 V, depending on the layer, so only the mean of many is a prediction. A state's shares are as the DFT code divides it among the atoms, and another division would give other shares.", "zero_of_the_shifts": "The blank only adds HfO₂ to HfO₂, which should shift nothing, yet its vacuum step lies 0.26 ± 0.05 V from that of the stack with no layer, for an unknown cause. So the zero of these shifts is unsure by about that much, and those from the blank were mostly more negative than the measured ones.", "threshold_shift_of_all_cells_V": {"mean": -1.321, "standard_error": 0.109, "cells": 113, "mean_from_the_stack_with_no_layer": -1.048}, "r2SCAN": {"vacuum_step_hafnia_less_silica_eV": -0.971, "slab_gap_eV": 1.99, "highest_filled_state_shares": {"Si": 0.0, "O": 0.92, "Hf": 0.04, "U": 0.01, "Rb": 0.03}, "lowest_empty_state_shares": {"Si": 0.0, "O": 0.13, "Hf": 0.01, "U": 0.86, "Rb": 0.0}, "threshold_shift_V": -1.004, "largest_force_left_eV_per_angstrom": 0.088, "dopants": {"Rb": {"effective_coordination_number": 5.72, "oxygen_bond_angstrom": 2.899, "share_of_its_oxygens_on_Si": 0.65, "share_of_its_oxygens_on_Hf": 0.35}, "U": {"effective_coordination_number": 5.38, "oxygen_bond_angstrom": 2.062, "share_of_its_oxygens_on_Si": 0.0, "share_of_its_oxygens_on_Hf": 0.83}}, "Si_O_Si_bridges": 47, "oxygens_on_one_Si": 3, "O_O_bonds": 0}, "structure_from_the_learned_potentials": {"cell_angstrom": [10.5, 10.5, 30.0], "elements": "Si Si O O O Si O Si Si O O Si O O Si O O O O O O Si O O Si Si Si Si O O O Si O O O O Si O Si O O O O O Si O O O Si O O Si O Si O O Si O O O Si O Si O O O O O Si O Si O O O O Hf O Hf O Hf O O Hf O Hf Hf O O Hf O O O Hf O Hf O Hf O O O Hf O Hf O Hf Hf O Hf O O O O O O O O O O O O Hf O O O O Hf Hf O O Hf O O O Hf Hf Hf O Hf O O Hf O O O O O U Rb O O O O U O O Rb Rb O Rb Rb Rb", "tags": "01101100010001111011011010111101100111011111110010010011101000001100010021211111222212222112121221111122111221211121212122121212122221222111221111111111111111111", "positions_angstrom": [[5.265, 9.789, 6.334], [7.671, 5.704, 9.394], [0.91, 7.05, 14.573], [4.364, 3.748, 6.739], [8.883, 5.392, 10.505], [2.994, 4.89, 11.157], [2.082, 4.79, 7.39], [4.171, 7.804, 8.348], [0.012, 1.104, 7.061], [4.008, 9.658, 11.825], [4.382, 6.175, 8.067], [0.307, 8.926, 6.07], [2.952, 1.602, 7.544], [10.002, 1.468, 13.313], [9.358, 8.401, 11.45], [8.006, 3.144, 13.031], [6.886, 5.542, 12.649], [5.263, 8.869, 7.712], [10.171, 3.435, 11.553], [9.618, 9.993, 11.705], [6.665, 4.502, 8.86], [3.872, 7.924, 11.575], [1.738, 2.907, 9.296], [0.81, 10.486, 6.173], [0.232, 0.177, 12.692], [8.231, 9.89, 6.307], [1.084, 7.931, 13.296], [6.693, 6.963, 11.855], [2.969, 3.944, 12.501], [1.627, 0.615, 12.023], [0.596, 0.721, 8.559], [6.692, 3.923, 12.53], [10.213, 3.905, 14.295], [3.448, 6.298, 5.698], [4.139, 8.991, 5.408], [7.958, 7.962, 12.162], [3.156, 0.456, 11.506], [6.338, 3.322, 11.058], [2.056, 1.378, 8.877], [3.736, 6.24, 11.494], [9.31, 8.235, 9.871], [0.628, 9.504, 13.747], [6.671, 6.665, 10.264], [3.459, 2.426, 14.669], [10.376, 4.638, 10.487], [4.076, 1.628, 12.166], [1.498, 8.148, 5.279], [10.365, 4.466, 8.866], [9.666, 3.084, 13.084], [6.758, 9.815, 5.648], [2.825, 8.132, 7.489], [5.53, 3.639, 9.679], [8.307, 6.558, 8.159], [2.994, 7.885, 5.882], [3.956, 8.108, 9.906], [2.986, 0.597, 9.906], [3.956, 2.862, 13.226], [8.932, 0.849, 6.698], [0.048, 7.539, 12.083], [9.318, 9.075, 5.38], [3.603, 5.219, 6.959], [0.397, 2.699, 6.951], [4.455, 2.186, 7.346], [5.073, 0.924, 6.509], [4.037, 4.178, 10.067], [1.413, 5.192, 10.77], [5.297, 2.321, 8.745], [10.45, 8.149, 7.488], [1.056, 3.74, 8.06], [5.402, 7.794, 12.325], [9.045, 8.014, 8.318], [8.076, 9.159, 7.74], [2.06, 5.681, 24.662], [5.731, 8.653, 17.25], [9.055, 5.681, 24.658], [9.125, 8.534, 19.334], [8.781, 9.057, 17.281], [3.756, 5.937, 20.582], [3.736, 9.804, 19.158], [7.3, 0.754, 20.616], [9.048, 2.871, 24.718], [2.054, 0.43, 24.668], [0.306, 1.722, 24.296], [0.31, 0.469, 22.712], [9.084, 3.322, 19.519], [9.062, 9.56, 23.198], [9.06, 0.432, 24.669], [0.306, 3.195, 22.909], [3.807, 6.97, 24.294], [7.115, 10.006, 19.037], [5.506, 7.04, 20.775], [5.557, 8.12, 24.721], [7.325, 6.036, 20.582], [5.553, 0.43, 24.654], [2.066, 8.558, 19.56], [7.315, 0.463, 22.711], [2.058, 4.308, 23.19], [0.401, 9.851, 19.122], [2.016, 4.581, 21.015], [0.15, 2.097, 18.988], [3.612, 1.804, 16.632], [9.114, 7.077, 20.83], [9.053, 4.306, 23.192], [7.293, 5.717, 22.712], [0.33, 5.954, 20.581], [3.828, 0.715, 20.556], [2.618, 0.27, 16.398], [5.55, 4.31, 23.194], [2.06, 2.873, 24.718], [9.072, 4.579, 21.095], [2.057, 8.123, 24.72], [7.342, 7.48, 19.132], [3.872, 1.987, 18.835], [5.564, 9.826, 21.033], [7.312, 8.441, 22.909], [9.04, 1.868, 20.944], [5.552, 5.678, 24.672], [9.004, 9.826, 20.956], [3.795, 0.461, 22.706], [0.239, 4.589, 19.065], [5.558, 9.552, 23.191], [5.55, 2.871, 24.718], [3.678, 7.33, 19.02], [3.808, 8.437, 22.901], [5.439, 3.506, 13.452], [3.802, 1.721, 24.288], [1.954, 3.313, 19.174], [3.804, 3.185, 22.893], [5.589, 4.534, 20.953], [7.306, 6.97, 24.296], [0.31, 8.441, 22.899], [0.312, 5.718, 22.707], [7.3, 3.191, 22.899], [0.309, 0.74, 20.565], [0.31, 6.974, 24.29], [2.059, 9.559, 23.192], [3.812, 5.714, 22.71], [5.448, 8.495, 19.29], [2.058, 9.852, 21.11], [7.342, 10.16, 14.995], [7.303, 1.724, 24.29], [9.062, 8.121, 24.721], [5.583, 1.888, 20.699], [2.042, 7.118, 20.958], [0.369, 7.383, 19.003], [5.552, 0.885, 16.724], [7.103, 10.166, 16.874], [6.767, 0.316, 12.241], [3.73, 4.561, 19.106], [7.484, 2.103, 18.909], [7.46, 4.67, 19.052], [2.562, 7.988, 12.657], [5.596, 3.381, 19.048], [2.073, 1.834, 20.644], [2.165, 3.105, 17.217], [0.846, 8.829, 16.458], [2.218, 4.917, 15.186], [5.414, 3.544, 17.205], [8.812, 6.064, 15.227], [0.101, 1.697, 16.121], [4.224, 9.105, 14.846]]}, "structure_after_r2SCAN": {"cell_angstrom": [10.5, 10.5, 30.0], "elements": "Si Si O O O Si O Si Si O O Si O O Si O O O O O O Si O O Si Si Si Si O O O Si O O O O Si O Si O O O O O Si O O O Si O O Si O Si O O Si O O O Si O Si O O O O O Si O Si O O O O Hf O Hf O Hf O O Hf O Hf Hf O O Hf O O O Hf O Hf O Hf O O O Hf O Hf O Hf Hf O Hf O O O O O O O O O O O O Hf O O O O Hf Hf O O Hf O O O Hf Hf Hf O Hf O O Hf O O O O O U Rb O O O O U O O Rb Rb O Rb Rb Rb", "tags": "01101100010001111011011010111101100111011111110010010011101000001100010021211111222212222112121221111122111221211121212122121212122221222111221111111111111111111", "positions_angstrom": [[5.265, 9.789, 6.334], [7.663, 5.707, 9.39], [0.886, 7.161, 14.649], [4.364, 3.748, 6.739], [8.87, 5.402, 10.504], [2.976, 4.897, 11.159], [2.082, 4.79, 7.39], [4.171, 7.804, 8.348], [0.012, 1.104, 7.061], [3.901, 9.66, 11.845], [4.382, 6.175, 8.067], [0.307, 8.926, 6.07], [2.952, 1.602, 7.544], [9.946, 1.496, 13.329], [9.312, 8.402, 11.461], [7.961, 3.163, 13.028], [6.792, 5.54, 12.623], [5.263, 8.869, 7.712], [10.134, 3.425, 11.536], [9.531, 9.996, 11.744], [6.665, 4.502, 8.86], [3.824, 7.935, 11.569], [1.733, 2.906, 9.292], [0.81, 10.486, 6.173], [0.167, 0.209, 12.686], [8.231, 9.89, 6.307], [1.054, 7.974, 13.326], [6.629, 6.965, 11.825], [2.954, 3.981, 12.521], [1.522, 0.644, 11.942], [0.596, 0.721, 8.559], [6.628, 3.912, 12.536], [10.154, 3.974, 14.257], [3.448, 6.298, 5.698], [4.139, 8.991, 5.408], [7.913, 7.934, 12.156], [3.085, 0.479, 11.527], [6.288, 3.313, 11.066], [2.056, 1.378, 8.877], [3.725, 6.249, 11.465], [9.312, 8.234, 9.879], [0.62, 9.559, 13.738], [6.645, 6.673, 10.236], [3.351, 2.539, 14.755], [10.358, 4.638, 10.484], [3.97, 1.612, 12.29], [1.498, 8.148, 5.279], [10.365, 4.466, 8.866], [9.621, 3.112, 13.068], [6.758, 9.815, 5.648], [2.825, 8.132, 7.489], [5.514, 3.645, 9.674], [8.307, 6.558, 8.159], [2.994, 7.885, 5.882], [3.926, 8.128, 9.897], [3.007, 0.648, 9.924], [3.883, 2.89, 13.3], [8.932, 0.849, 6.698], [-0.019, 7.552, 12.151], [9.318, 9.075, 5.38], [3.603, 5.219, 6.959], [0.397, 2.699, 6.951], [4.455, 2.186, 7.346], [5.073, 0.924, 6.509], [4.016, 4.177, 10.061], [1.39, 5.192, 10.78], [5.297, 2.321, 8.745], [10.45, 8.149, 7.488], [1.056, 3.74, 8.06], [5.361, 7.823, 12.294], [9.045, 8.014, 8.318], [8.076, 9.159, 7.74], [1.71, 5.795, 24.794], [5.389, 8.703, 17.387], [8.705, 5.795, 24.791], [8.802, 8.615, 19.463], [8.463, 9.08, 17.409], [3.401, 6.028, 20.715], [3.385, 9.892, 19.295], [6.958, 0.842, 20.741], [8.698, 2.986, 24.85], [1.704, 0.545, 24.8], [-0.044, 1.837, 24.428], [-0.04, 0.583, 22.845], [8.73, 3.423, 19.657], [8.712, 9.674, 23.331], [8.71, 0.546, 24.802], [-0.044, 3.309, 23.042], [3.457, 7.085, 24.426], [6.736, 10.132, 19.11], [5.148, 7.136, 20.913], [5.207, 8.235, 24.854], [6.982, 6.149, 20.727], [5.203, 0.544, 24.787], [1.72, 8.645, 19.712], [6.965, 0.578, 22.844], [1.708, 4.422, 23.323], [0.058, 9.944, 19.252], [1.67, 4.682, 21.132], [-0.211, 2.19, 19.096], [3.357, 1.881, 16.727], [8.786, 7.185, 20.965], [8.703, 4.42, 23.325], [6.943, 5.831, 22.844], [-0.009, 6.047, 20.715], [3.485, 0.806, 20.685], [2.294, 0.398, 16.438], [5.2, 4.425, 23.327], [1.71, 2.987, 24.851], [8.733, 4.691, 21.221], [1.707, 8.237, 24.852], [6.996, 7.601, 19.311], [3.603, 2.036, 18.936], [5.233, 9.936, 21.154], [6.962, 8.555, 23.042], [8.698, 1.979, 21.076], [5.203, 5.793, 24.805], [8.642, 9.937, 21.063], [3.445, 0.576, 22.839], [-0.1, 4.683, 19.184], [5.208, 9.666, 23.323], [5.2, 2.985, 24.851], [3.321, 7.412, 19.159], [3.458, 8.552, 23.034], [5.401, 3.473, 13.485], [3.452, 1.836, 24.42], [1.601, 3.416, 19.264], [3.454, 3.299, 23.026], [5.231, 4.64, 21.088], [6.957, 7.084, 24.428], [-0.04, 8.555, 23.032], [-0.038, 5.832, 22.839], [6.95, 3.305, 23.032], [-0.035, 0.845, 20.684], [-0.04, 7.089, 24.422], [1.709, 9.673, 23.325], [3.462, 5.828, 22.843], [5.097, 8.585, 19.426], [1.705, 9.97, 21.238], [6.982, 9.876, 15.102], [6.953, 1.839, 24.422], [8.712, 8.235, 24.854], [5.239, 1.998, 20.853], [1.693, 7.224, 21.111], [0.041, 7.467, 19.134], [5.236, 0.867, 16.644], [6.777, 10.158, 16.961], [6.667, 0.26, 12.386], [3.39, 4.642, 19.232], [7.121, 2.211, 19.064], [7.095, 4.774, 19.205], [2.509, 7.947, 12.648], [5.255, 3.47, 19.216], [1.74, 1.94, 20.716], [1.885, 3.181, 17.32], [0.54, 8.926, 16.543], [2.122, 5.0, 15.278], [5.114, 3.545, 17.354], [8.751, 6.268, 14.868], [-0.175, 1.836, 16.208], [3.948, 9.183, 14.923]]}, "run_times": ["melt and quench of 2 cells with the learned potential PET-MAD, 64 runs (161 atoms): 2,244 to 7,553 s each on 4 vCPUs (AMD EPYC, Intel Xeon).", "r²SCAN relaxation, 122 runs (161 atoms): 326 to 2,683 s each on 16 vCPUs (AMD EPYC, Intel Xeon).", "HSE06 single point, 2 runs (161 atoms): 611 to 837 s each on 16 vCPUs (AMD EPYC)."]}